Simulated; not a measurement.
{"formula": "La2NiPd4As3", "space_group": "P-4m2", "property": "electric field gradients and quadrupole couplings", "method": {"name": "r²SCAN", "program": "our DFT code", "known_error": "In our tests on 74 crystals, none a known magnet or with a U, 83 quadrupole couplings lay typically 10% from the measured ones, but small ones can be far off, and in four salts with nearly degenerate d orbitals Fe's Mössbauer splittings were mostly 1.6 to 3 times too large."}, "notes": ["The gradients are for atoms at rest. Vzz is the tensor's principal value of largest size. A coupling is the size of eQVzz/h, for the isotope's tabulated quadrupole moment Q (Stone, IAEA, INDC(NDS)-0833, 2021). A site's number counts its element's sites in the structure's order.", "The gradient at Ni is less sure than the known error says. In our repeats of gradients over 0.3 × 10²¹ V/m² that passed our other checks, our DFT code's and VASP's sizes differed by over a quarter at 17 of 48 sites of Ni and 12 of 44 of Ir, against 4% of all others.", "The gradients are those of the magnetic state, whose order, uneven filling of the orbitals or slight distortion can give a site a gradient or an asymmetry that the structure's symmetry forbids. Where it makes a site's atoms differ, the largest is given. An NQR line leaves out the hyperfine field of that order, which would split it.", "The remaining notes are on the crystal's structure and ground state.", "r²SCAN can give a metal moments that are too large, or that the real one lacks, and can choose the wrong order."], "caution": "Some of these results are doubtful; see the notes after them.", "values": {"sites": {"La": {"Vzz_1e21_V_per_m2": -1.07, "asymmetry": 0.98, "isotope": "139La", "quadrupole_coupling_size_MHz": 5.34, "highest_NQR_line_MHz": 1.03}, "Ni": {"Vzz_1e21_V_per_m2": -2.32, "asymmetry": 0.0, "isotope": "61Ni", "quadrupole_coupling_size_MHz": 9.07, "highest_NQR_line_MHz": 4.53}, "Pd1": {"Vzz_1e21_V_per_m2": null}, "Pd2": {"Vzz_1e21_V_per_m2": null}, "Pd3": {"Vzz_1e21_V_per_m2": null}, "As1": {"Vzz_1e21_V_per_m2": -4.35, "asymmetry": 0.0, "Vzz_axis": "along c", "isotope": "75As", "quadrupole_coupling_size_MHz": 32.7, "highest_NQR_line_MHz": 16.3}, "As2": {"Vzz_1e21_V_per_m2": -3.42, "asymmetry": 0.71, "Vzz_axis": "at right angles to c", "isotope": "75As", "quadrupole_coupling_size_MHz": 25.7, "highest_NQR_line_MHz": 13.9}}}, "structure": {"cell": {"a": 4.367, "c": 9.99}, "sites": [["La", "2g", 0, 0.5, 0.2484], ["Ni", "1a", 0, 0, 0], ["Pd", "1c", 0.5, 0.5, 0.5], ["Pd", "1d", 0, 0, 0.5], ["Pd", "2g", 0, 0.5, 0.8834], ["As", "1b", 0.5, 0.5, 0], ["As", "2g", 0, 0.5, 0.6362]], "relaxed_in": "r²SCAN", "starting_structure": "a calculated one from the Alexandria database"}, "ground_state": {"method": "r²SCAN", "program": "our DFT code", "energy_above_hull_meV_per_atom": 86, "magnetic_order": "antiferromagnetic", "kind_of_order_is_decided_in_this_method": false}, "notes_on_the_results": {"notes": ["In 10²¹ V/m², Vzz comes out as +2.84 (asymmetry 0.00) at Pd1, +2.23 (asymmetry 0.00) at Pd2 and +6.45 (asymmetry 0.35) at Pd3. That isn't given as a value, since it's what is left of large parts that cancel, on which our codes have disagreed.", "By Löwdin's projections, As1's p orbital along the axis of Vzz holds 1.26 electrons, and the two across it 1.26 each on average; As2's p orbital along the axis of Vzz holds 1.28 electrons, and the two across it 1.24 each on average. These counts move charge from anions to cations, so they compare only between sites with like neighbours, and to about 0.03 electron. In our tests an imbalance of under 0.2 electron followed the gradient poorly.", "At La and Ni, a coarser mesh of k-points may change the gradient by up to a quarter, or by 0.04 × 10²¹ V/m² where it is small.", "Where the asymmetry is near 1, Vzz's sign and axis say little.", "The remaining notes are on the crystal's structure and ground state.", "The magnetic order is undecided, since the lowest states are too close to rank with confidence."]}, "run_times": {"this_property": ["Our DFT code, r²SCAN single point with electric field gradients, 2 runs (20 atoms, spin-polarised): 5.0 min (256 k-points) and 11 min (484 k-points) on 16 vCPUs (Intel Xeon).", "Our DFT code, r²SCAN single point (20 atoms, 256 k-points, spin-polarised): 3.2 min on 16 vCPUs (Intel Xeon).", "Together these used 5.2 vCPU-hours."]}}